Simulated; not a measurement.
{"formula": "Ba2CePaO6", "space_group": "Fm-3m", "property": "orbital make-up of the electronic states", "method": {"name": "r²SCAN, with Löwdin's projections of the states", "program": "our DFT code", "known_error": "In our tests on 61 crystals, our DFT code and VASP agreed within 0.05 eV on a centre and 1 point on a share nine times in ten, but another choice of orbitals often changes a share by 10 to 60% of itself, and typically moves a centre by 0.1 eV, or by 0.3 for an early metal's d and 0.7 for a metal's p."}, "notes": ["Our DFT code projects the states on free atoms' orbitals, made orthogonal by Löwdin's method, and our own script averages over energy, so counts and shares are approximate.", "A shell's centre is the mean energy of the middle 80% of its filled states, over all its element's atoms, and its marks are the means around their 10% and 90% points. Its count includes its share of the bonds, so a formally empty shell has one too.", "What a shell has below the lowest energy that is counted, as in the 2s bands of N, O and F, is left out, so its count can be short.", "Energies are from the valence-band top, and states are counted down to −12 eV, or −17 for Ba 5p. A shell may have gaps between its marks, so its centre is a mean and needn't be a level. Weight in a distant band can pull a mark far out, and the centre too.", "In reality the 5f states of Pa are much changed by spin–orbit coupling and by correlation, which are left out, so their figures are only a rough guide.", "The shares of the highest filled and the lowest empty state are means over any states that are degenerate with them. Those within 0.3 eV can differ, since a flatter band nearby can outweigh that state.", "The rest of the states lies in shells that aren't named, such as most elements' outer s, or in no orbital, as between the atoms. Most metals' empty p shells aren't projected on, so their neighbours' counts and shares take in part of that weight.", "The empty d shell of Ba is projected on for the shares, and not for the counts.", "The d shells of Ba, Ce and Pa are wide enough to take in part of the neighbours' states, so their weight in the filled states can be too high.", "These states are calculated without spin–orbit coupling, which would split Ba 5p and Ce 4f.", "The remaining notes are on the crystal's structure and ground state.", "Few compounds of Pa have been made, so a missing competing phase is likelier than usual.", "r²SCAN leaves the 4f electron of trivalent Ce at the Fermi level, which can make an insulator a metal. A partly filled 4f shell has several states in r²SCAN, and a calculation can end in one that is up to 0.1 eV per atom above the lowest.", "Beside the open 4f shell of trivalent Ce, Eu or Yb, the gap in r²SCAN usually opens at the 4f levels, and was 4 to 8 times too narrow in our tests on five oxides.", "r²SCAN can choose the wrong magnetic order, or give one to a crystal that really has none."], "caution": "The crystal's structure or ground state is in some doubt; see the notes after the results.", "values": {"filled_shells": {"Ba 5p": {"electrons_per_atom": 5.9, "centre_eV": -15.7, "lower_mark_eV": -15.8, "upper_mark_eV": -15.6}, "Ce 5d": {"electrons_per_atom": 1.3, "centre_eV": -6.08, "lower_mark_eV": -6.9, "upper_mark_eV": -4.8}, "Ce 4f": {"electrons_per_atom": 1.3, "centre_eV": -0.83, "lower_mark_eV": -5.2, "upper_mark_eV": 0.0}, "Pa 6d": {"electrons_per_atom": 1.7, "centre_eV": -6.49, "lower_mark_eV": -6.9, "upper_mark_eV": -5.9}, "Pa 5f": {"electrons_per_atom": 1.6, "centre_eV": -5.2, "lower_mark_eV": -6.0, "upper_mark_eV": -3.9}, "O 2p": {"electrons_per_atom": 4.8, "centre_eV": -5.42, "lower_mark_eV": -6.6, "upper_mark_eV": -4.2}}, "shares_within_0.3_eV_of_the_valence_band_top_percent": {"Ce 4f": 95, "Ba 5d": 2, "Pa 5f": 2}, "shares_within_0.3_eV_of_the_conduction_band_bottom_percent": {"Pa 5f": 93, "Ba 5d": 4, "Ce 4f": 1, "the rest": 1}, "shares_of_the_highest_filled_state_percent": {"Ce 4f": 98, "Ba 5d": 2}, "shares_of_the_lowest_empty_state_percent": {"Pa 5f": 93, "Ba 5d": 5, "the rest": 2}, "other_spins_edge_below_the_valence_band_top_eV": 3.65, "other_spins_edge_above_the_conduction_band_bottom_eV": 0.06, "top_and_bottom_have_opposite_spins": false}, "structure": {"cell": {"a": 8.985}, "sites": [["Ba", "8c", 0.25, 0.25, 0.25], ["Ce", "4a", 0, 0, 0], ["Pa", "4b", 0.5, 0.5, 0.5], ["O", "24e", 0.2588, 0, 0]], "relaxed_in": "r²SCAN", "starting_structure": "a calculated one from the Materials Project"}, "ground_state": {"method": "r²SCAN", "program": "our DFT code", "energy_above_hull_meV_per_atom": 70, "magnetic_order": "ferromagnetic", "kind_of_order_is_decided_in_this_method": false}, "notes_on_the_results": {"notes": ["The highest energy at which Ba 5p holds most of the states is −15.55 eV, and the next band begins 8.30 eV above that.", "The remaining notes are on the crystal's structure and ground state.", "The crystal lies 70 meV per atom above another structure of this formula, one built by analogy with a form of Ba₂LaTaO₆, in space group P2_1/c.", "The magnetic order is undecided, since the lowest states are too close to rank with confidence."]}, "run_times": {"this_property": ["Our DFT code, r²SCAN single point with density of states, 2 runs (10 atoms, 6×6×6 k-mesh, 11×11×11 k-mesh for the density of states, spin-polarised): 16 to 17 s each on 16 vCPUs (AMD EPYC).", "Of these, the runs added for the analysis of the shells (methods run: r²SCAN) used 4.3 vCPU-minutes.", "Of these, the runs added for the analysis of the band edges (methods run: r²SCAN) used 4.5 vCPU-minutes.", "A calculation may also rest on runs that weren't added for it."]}}